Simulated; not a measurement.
{"formula": "Sr3Ag3Sn", "space_group": "C2/m", "property": "orbital make-up of the electronic states", "method": {"name": "r²SCAN, with Löwdin's projections of the states", "program": "our DFT code", "known_error": "In our tests on 61 crystals, our DFT code and VASP agreed within 0.05 eV on a centre and 1 point on a share nine times in ten, but another choice of orbitals often changes a share by 10 to 60% of itself, and typically moves a centre by 0.1 eV, or by 0.3 for an early metal's d and 0.7 for a metal's p."}, "notes": ["Our DFT code projects the states on free atoms' orbitals, made orthogonal by Löwdin's method, and our own script averages over energy, so counts and shares are approximate.", "A shell's centre is the mean energy of the middle 80% of its filled states, over all its element's atoms, and its marks are the means around their 10% and 90% points. Its count includes its share of the bonds, so a formally empty shell has one too.", "Energies are from the Fermi level, and states are counted down to −12 eV, or −17 for Sn 5s and Sn 5p. A shell may have gaps between its marks, so its centre is a mean and needn't be a level. Weight in a distant band can pull a mark far out, and the centre too.", "Densities of states are of both spins, and are converged to about 5%, except beside narrow peaks and in dips. Those at the Fermi level are averaged over about 0.1 eV, so beside a steep edge they take in its tail.", "The rest of the states lies in shells that aren't named, such as most elements' outer s, or in no orbital, as between the atoms. Most metals' empty p shells aren't projected on, so their neighbours' counts and shares take in part of that weight.", "The empty d shell of Sr is projected on for the shares, and not for the counts.", "The d shell of Sr is wide enough to take in part of the neighbours' states, so its weight at the Fermi level can be too high.", "These states are calculated without spin–orbit coupling, which would split Sn 5p."], "caution": "The crystal's structure or ground state is in some doubt; see the notes after the results.", "values": {"filled_shells": {"Ag 4d": {"electrons_per_atom": 9.9, "centre_eV": -4.88, "lower_mark_eV": -5.4, "upper_mark_eV": -4.3}, "Sn 5s": {"electrons_per_atom": 1.7, "centre_eV": -7.13, "lower_mark_eV": -8.0, "upper_mark_eV": -2.6}, "Sn 5p": {"electrons_per_atom": 4.0, "centre_eV": -1.61, "lower_mark_eV": -4.4, "upper_mark_eV": -0.4}}, "states_at_the_fermi_level_per_eV_per_atom": 0.44, "mean_states_per_eV_per_atom_in_ranges_from_the_fermi_level": {"−1.5 to 0 eV": 0.5, "−0.3 to 0 eV": 0.42, "0 to 0.3 eV": 0.45, "0 to 1.5 eV": 0.65}, "shares_at_the_fermi_level_percent": {"Sr 4d": 44, "Sn 5p": 22, "Ag 4d": 3, "Sn 5s": 1, "the rest": 30}, "states_at_the_fermi_level_per_eV_per_atom_of_its_element": {"Sr 4d": 0.45, "Ag 4d": 0.035, "Sn 5s": 0.026, "Sn 5p": 0.68}}, "structure": {"cell": {"a": 11.796, "b": 4.736, "c": 16.914, "beta": 111.92}, "sites": [["Sr", "4i", 0.08, 0, 0.4071], ["Sr", "4i", 0.1015, 0, 0.9251], ["Sr", "4i", 0.2648, 0, 0.224], ["Ag", "4i", 0.3835, 0, 0.4383], ["Ag", "4i", 0.3934, 0, 0.9255], ["Ag", "4i", 0.4479, 0, 0.7767], ["Sn", "4i", 0.2302, 0, 0.6306]], "relaxed_in": "r²SCAN", "starting_structure": "a calculated one from the Alexandria database"}, "ground_state": {"method": "r²SCAN", "program": "our DFT code", "energy_above_hull_meV_per_atom": 88, "magnetic_order": "none"}, "notes_on_the_results": {"notes": ["Within 1.5 eV of the Fermi level the density of states, per eV and atom and averaged over about 0.1 eV, is highest (0.91) at +1.30 eV. Within 1.5 eV of the Fermi level it is lowest (0.31) at the lower end of that range.", "The remaining notes are on the crystal's structure and ground state.", "The crystal's relaxation moved far from the starting structure."]}, "run_times": {"this_property": ["Our DFT code, r²SCAN single point with density of states, 2 runs (14 atoms, 8×8×8 k-mesh, 15×15×15 k-mesh for the density of states): 3.5 to 6.4 min each on 16 vCPUs.", "Of these, the runs added for the analysis of the shells (methods run: r²SCAN) used 56 vCPU-minutes.", "Of these, the runs added for the analysis of the Fermi level (methods run: r²SCAN) used 1.7 vCPU-hours.", "A calculation may also rest on runs that weren't added for it."]}}